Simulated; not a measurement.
{"material": "CuAu(101) on Ta-ended TaB₂(0001) (aluminium diboride structure)", "family": "metal films on borides", "design": {"metal": "CuAu(101)", "substrate": "TaB2(0001):Ta"}, "interface": "CuAu(101) on Ta-ended TaB₂(0001) (aluminium diboride structure)", "metal_structure": "L1₀", "model": "A clean film on a clean face, at 0 K. It is strained to a common cell with at least six of its atoms to a layer, and never to a smaller one or a multiple of that, even where the two lattices match, so it usually meets the face at many different sites. The work of adhesion is the work to part them, or twice the metal's surface energy if that is less. The contact angle follows from it by the Young–Dupré equation.", "method": "r²SCAN+rVV10 with PAW at 450 eV, in the DFT code. The learned potential PET-MAD searched for the face's reconstruction and the film's placing, and DFT relaxed the lowest that it found, with the ceramic's lower half held and the film's outer layers rigid. There is no dipole correction. Each material's crystal and surface energy, and an insulator's band edges, were calculated once beforehand, and aren't among this design's timed runs.", "check_against_measurements": {"summary": "The work of adhesion was compared with published wetting, mostly read at second hand (Samsonov 1973, Passerone 2006 and 2007, and others). Nearly all is of liquid drops, whose works were divided by 0.78, the median ratio of the liquids' measured tensions to the calculated surface energies. On 18 pairs, changes were 1.21 J/m² off, against 1.36 for predicting none. All 18 were calculated to wet fully, though 13 were measured at over 90°, perhaps on oxidised faces. Each value is then twice the metal's surface energy, whatever the substrate. With one disputed pair, Cu on TiB₂, the method is no better than predicting no change. The height is unchecked. Those pairs are all on TiB₂, ZrB₂ and HfB₂, so the other borides are unchecked, as are films of Sb, Bi and compounds.", "properties": {"work of adhesion": {"bar": "missed, with an error in a change of 1.21 J/m² where at most 0.45 was allowed, and 55% of signs right where 80% were needed", "least_change_taken_as_resolved": "1.3 J/m²"}}}, "warnings": ["The film is perfectly ordered, and none of its elements is let gather at a face. Its contact angle is only formal."], "work_of_adhesion_J_per_m2": 2.81, "work_to_part_J_per_m2": 4.09, "work_to_part_before_sides_relax_J_per_m2": 4.5, "work_to_part_by_PET_MAD_J_per_m2": 3.07, "given_back_as_sides_relax_J_per_m2": {"film": 0.38, "ceramic": 0.04}, "contact_angle_degrees": 0, "metal_surface_energy_J_per_m2": 1.41, "ceramic_surface_energy_mean_of_both_faces_J_per_m2": 2.98, "first_layer_above_highest_ceramic_atom_angstrom": 2.17, "first_layer_to_nearest_ceramic_atom": {"Au–B": {"least_angstrom": 3.83, "mean_angstrom": 3.99, "film_atoms": 8, "film_atoms_near_the_least": 7, "near_means_within_angstrom": 0.35}, "Au–Ta": {"least_angstrom": 2.68, "mean_angstrom": 2.76, "film_atoms": 8, "film_atoms_near_the_least": 8, "near_means_within_angstrom": 0.35}, "Cu–B": {"least_angstrom": 3.67, "mean_angstrom": 3.73, "film_atoms": 8, "film_atoms_near_the_least": 8, "near_means_within_angstrom": 0.35}, "Cu–Ta": {"least_angstrom": 2.58, "mean_angstrom": 2.62, "film_atoms": 8, "film_atoms_near_the_least": 8, "near_means_within_angstrom": 0.35}}, "in_the_top_angstrom_of_a_cell_of_the_bare_face": "1 Ta", "area_angstrom2": 99.0, "film_principal_strains": [-0.0089, -0.0327], "angle_as_laid_between_film_shortest_in_plane_bond_and_face_shortest_repeat_degrees": 10.9, "k_mesh": [3, 3, 1], "crystals": ["CuAu is indexed in P4/mmm, with a = 2.845 Å, c = 3.533 Å, as DFT relaxed it. It started from the Crystallography Open Database's entry 9004223, which PET-MAD relaxed first."], "structure_relaxed_by_PET_MAD": {"cell_angstrom": [[-9.259, 0.0, 0.0], [3.086, -10.691, 0.0], [0.0, 0.0, 28.316]], "elements": ["B", "B", "B", "B", "B", "B", "B", "B", "B", "B", "B", "B", "B", "B", "B", "B", "B", "B", "B", "B", "B", "B", "B", "B", "Ta", "Ta", "Ta", "Ta", "Ta", "Ta", "Ta", "Ta", "Ta", "Ta", "Ta", "Ta", "B", "B", "B", "B", "B", "B", "B", "B", "B", "B", "B", "B", "B", "B", "B", "B", "B", "B", "B", "B", "B", "B", "B", "B", "Ta", "Ta", "Ta", "Ta", "Ta", "Ta", "Ta", "Ta", "Ta", "Ta", "Ta", "Ta", "B", "B", "B", "B", "B", "B", "B", "B", "B", "B", "B", "B", "B", "B", "B", "B", "B", "B", "B", "B", "B", "B", "B", "B", "Ta", "Ta", "Ta", "Ta", "Ta", "Ta", "Ta", "Ta", "Ta", "Ta", "Ta", "Ta", "Cu", "Cu", "Cu", "Cu", "Cu", "Cu", "Cu", "Cu", "Au", "Au", "Au", "Au", "Au", "Au", "Au", "Au", "Cu", "Cu", "Cu", "Cu", "Cu", "Cu", "Cu", "Cu", "Au", "Au", "Au", "Au", "Au", "Au", "Au", "Au", "Cu", "Cu", "Cu", "Cu", "Cu", "Cu", "Cu", "Cu", "Au", "Au", "Au", "Au", "Au", "Au", "Au", "Au", "Cu", "Cu", "Cu", "Cu", "Cu", "Cu", "Cu", "Cu", "Au", "Au", "Au", "Au", "Au", "Au", "Au", "Au"], "positions_angstrom": [[-4.63, -6.236, 5.5], [-6.173, -3.564, 5.5], [-7.716, -0.891, 5.5], [-1.544, -6.236, 5.5], [-3.087, -3.564, 5.5], [-4.63, -0.891, 5.5], [-3.087, -8.909, 5.5], [1.543, -6.236, 5.5], [-0.0, -3.564, 5.5], [-1.544, -0.891, 5.5], [-0.0, -8.909, 5.5], [-6.173, -8.909, 5.5], [-3.086, -7.128, 5.5], [-4.629, -4.455, 5.5], [-6.172, -1.782, 5.5], [0.0, -7.128, 5.5], [-1.543, -4.455, 5.5], [-3.086, -1.782, 5.5], [-1.543, -9.8, 5.5], [-6.172, -7.128, 5.5], [-7.715, -4.455, 5.5], [0.0, -1.782, 5.5], [1.544, -9.8, 5.5], [-4.629, -9.8, 5.5], [-4.629, -8.018, 7.149], [-6.172, -5.346, 7.149], [-7.716, -2.673, 7.149], [-1.543, -8.018, 7.149], [-3.086, -5.346, 7.149], [-4.629, -2.673, 7.149], [-6.172, -0.0, 7.149], [1.543, -8.018, 7.149], [0.0, -5.346, 7.149], [-1.543, -2.673, 7.149], [-3.086, -0.0, 7.149], [-0.0, -0.0, 7.149], [-4.629, -6.236, 8.772], [-6.172, -3.564, 8.772], [-7.716, -0.891, 8.772], [-1.543, -6.236, 8.772], [-3.086, -3.564, 8.772], [-4.629, -0.891, 8.772], [-3.086, -8.909, 8.772], [1.543, -6.236, 8.772], [0.0, -3.564, 8.772], [-1.543, -0.891, 8.772], [0.0, -8.909, 8.772], [-6.172, -8.909, 8.772], [-3.086, -7.127, 8.772], [-4.629, -4.455, 8.772], [-6.172, -1.782, 8.772], [-0.0, -7.127, 8.772], [-1.543, -4.455, 8.772], [-3.086, -1.782, 8.772], [-1.543, -9.8, 8.772], [-6.172, -7.127, 8.772], [-7.716, -4.455, 8.772], [-0.0, -1.782, 8.772], [1.543, -9.8, 8.772], [-4.629, -9.8, 8.772], [-4.629, -8.018, 10.438], [-6.17, -5.355, 10.433], [-7.714, -2.671, 10.424], [-1.544, -8.014, 10.436], [-3.089, -5.349, 10.434], [-4.63, -2.674, 10.423], [-6.173, 0.01, 10.432], [1.547, -8.022, 10.436], [-0.001, -5.346, 10.429], [-1.542, -2.673, 10.426], [-3.082, 0.0, 10.428], [0.005, 0.005, 10.435], [-4.63, -6.244, 12.107], [-6.173, -3.564, 12.061], [-7.709, -0.886, 12.073], [-1.543, -6.229, 12.086], [-3.09, -3.558, 12.064], [-4.626, -0.888, 12.052], [-3.087, -8.896, 12.098], [1.539, -6.243, 12.082], [0.003, -3.558, 12.071], [-1.542, -0.896, 12.066], [0.003, -8.914, 12.077], [-6.168, -8.912, 12.107], [-3.089, -7.121, 12.106], [-4.634, -4.455, 12.074], [-6.172, -1.777, 12.062], [-0.0, -7.121, 12.078], [-1.542, -4.448, 12.065], [-3.086, -1.786, 12.07], [-1.536, -9.791, 12.076], [-6.171, -7.136, 12.102], [-7.718, -4.455, 12.056], [0.005, -1.786, 12.066], [1.546, -9.805, 12.087], [-4.628, -9.789, 12.107], [-4.628, -8.017, 13.717], [-6.2, -5.335, 13.618], [-7.698, -2.679, 13.62], [-1.516, -8.007, 13.648], [-3.079, -5.3, 13.622], [-4.646, -2.663, 13.619], [-3.054, -10.695, 13.614], [1.518, -8.034, 13.654], [0.005, -5.317, 13.624], [-1.541, -2.675, 13.634], [-0.005, -10.72, 13.62], [3.082, -10.736, 13.624], [-6.65, -9.36, 15.778], [-8.671, -19.9, 15.816], [-5.84, -13.14, 15.921], [-10.723, -11.443, 15.805], [-4.706, -15.31, 15.803], [-9.57, -13.605, 15.896], [-3.644, -17.533, 15.798], [-8.762, -17.388, 15.762], [-7.861, -11.685, 15.921], [-13.745, -10.934, 15.933], [-7.547, -15.06, 15.926], [-12.331, -13.39, 16.038], [-6.2, -17.42, 16.0], [-10.903, -15.824, 15.945], [-6.124, -20.023, 15.996], [-10.788, -18.725, 16.462], [-8.443, -10.665, 18.317], [-10.353, -20.195, 18.438], [-7.642, -13.376, 18.148], [-12.685, -12.022, 18.305], [-6.856, -16.073, 18.316], [-11.866, -14.717, 18.312], [-6.112, -18.717, 18.366], [-11.137, -17.249, 18.442], [-5.965, -11.388, 18.281], [-10.926, -10.042, 18.237], [-5.11, -14.044, 18.272], [-10.149, -12.689, 18.264], [-4.356, -16.689, 18.226], [-9.316, -15.354, 18.28], [-3.597, -19.358, 18.317], [-8.598, -18.064, 18.289], [-5.89, -9.911, 20.6], [-7.819, -19.265, 20.6], [-5.118, -12.583, 20.6], [-10.134, -11.247, 20.6], [-4.347, -15.256, 20.6], [-9.362, -13.92, 20.6], [-3.575, -17.929, 20.6], [-8.59, -16.592, 20.6], [-7.626, -11.915, 20.6], [-12.641, -10.579, 20.6], [-6.854, -14.588, 20.6], [-11.87, -13.252, 20.6], [-6.083, -17.261, 20.6], [-11.098, -15.924, 20.6], [-5.311, -19.934, 20.6], [-10.326, -18.597, 20.6], [-7.56, -10.436, 22.816], [-9.488, -19.791, 22.816], [-6.788, -13.109, 22.816], [-11.803, -11.773, 22.816], [-6.016, -15.782, 22.816], [-11.032, -14.446, 22.816], [-5.245, -18.455, 22.816], [-10.26, -17.118, 22.816], [-5.052, -11.105, 22.816], [-10.067, -9.768, 22.816], [-4.28, -13.777, 22.816], [-9.296, -12.441, 22.816], [-3.509, -16.45, 22.816], [-8.524, -15.114, 22.816], [-2.737, -19.123, 22.816], [-7.752, -17.786, 22.816]]}, "structure_relaxed_by_DFT": {"cell_angstrom": [[-9.259, 0.0, 0.0], [3.086, -10.691, 0.0], [0.0, 0.0, 28.316]], "elements": ["B", "B", "B", "B", "B", "B", "B", "B", "B", "B", "B", "B", "B", "B", "B", "B", "B", "B", "B", "B", "B", "B", "B", "B", "Ta", "Ta", "Ta", "Ta", "Ta", "Ta", "Ta", "Ta", "Ta", "Ta", "Ta", "Ta", "B", "B", "B", "B", "B", "B", "B", "B", "B", "B", "B", "B", "B", "B", "B", "B", "B", "B", "B", "B", "B", "B", "B", "B", "Ta", "Ta", "Ta", "Ta", "Ta", "Ta", "Ta", "Ta", "Ta", "Ta", "Ta", "Ta", "B", "B", "B", "B", "B", "B", "B", "B", "B", "B", "B", "B", "B", "B", "B", "B", "B", "B", "B", "B", "B", "B", "B", "B", "Ta", "Ta", "Ta", "Ta", "Ta", "Ta", "Ta", "Ta", "Ta", "Ta", "Ta", "Ta", "Cu", "Cu", "Cu", "Cu", "Cu", "Cu", "Cu", "Cu", "Au", "Au", "Au", "Au", "Au", "Au", "Au", "Au", "Cu", "Cu", "Cu", "Cu", "Cu", "Cu", "Cu", "Cu", "Au", "Au", "Au", "Au", "Au", "Au", "Au", "Au", "Cu", "Cu", "Cu", "Cu", "Cu", "Cu", "Cu", "Cu", "Au", "Au", "Au", "Au", "Au", "Au", "Au", "Au", "Cu", "Cu", "Cu", "Cu", "Cu", "Cu", "Cu", "Cu", "Au", "Au", "Au", "Au", "Au", "Au", "Au", "Au"], "positions_angstrom": [[-4.63, -6.236, 5.5], [-6.173, -3.564, 5.5], [-7.716, -0.891, 5.5], [-1.544, -6.236, 5.5], [-3.087, -3.564, 5.5], [-4.63, -0.891, 5.5], [-3.087, -8.909, 5.5], [1.543, -6.236, 5.5], [-0.0, -3.564, 5.5], [-1.544, -0.891, 5.5], [-0.0, -8.909, 5.5], [-6.173, -8.909, 5.5], [-3.086, -7.128, 5.5], [-4.629, -4.455, 5.5], [-6.172, -1.782, 5.5], [0.0, -7.128, 5.5], [-1.543, -4.455, 5.5], [-3.086, -1.782, 5.5], [-1.543, -9.8, 5.5], [-6.172, -7.128, 5.5], [-7.715, -4.455, 5.5], [0.0, -1.782, 5.5], [1.544, -9.8, 5.5], [-4.629, -9.8, 5.5], [-4.629, -8.018, 7.149], [-6.172, -5.346, 7.149], [-7.716, -2.673, 7.149], [-1.543, -8.018, 7.149], [-3.086, -5.346, 7.149], [-4.629, -2.673, 7.149], [-6.172, -0.0, 7.149], [1.543, -8.018, 7.149], [0.0, -5.346, 7.149], [-1.543, -2.673, 7.149], [-3.086, -0.0, 7.149], [0.0, -0.0, 7.149], [-4.629, -6.236, 8.772], [-6.172, -3.564, 8.772], [-7.716, -0.891, 8.772], [-1.543, -6.236, 8.772], [-3.086, -3.564, 8.772], [-4.629, -0.891, 8.772], [-3.086, -8.909, 8.772], [1.543, -6.236, 8.772], [0.0, -3.564, 8.772], [-1.543, -0.891, 8.772], [0.0, -8.909, 8.772], [-6.172, -8.909, 8.772], [-3.086, -7.127, 8.772], [-4.629, -4.455, 8.772], [-6.172, -1.782, 8.772], [0.0, -7.127, 8.772], [-1.543, -4.455, 8.772], [-3.086, -1.782, 8.772], [-1.543, -9.8, 8.772], [-6.172, -7.127, 8.772], [-7.716, -4.455, 8.772], [0.0, -1.782, 8.772], [1.543, -9.8, 8.772], [-4.629, -9.8, 8.772], [-4.63, -8.02, 10.429], [-6.172, -5.35, 10.42], [-7.714, -2.672, 10.413], [-1.544, -8.015, 10.426], [-3.09, -5.349, 10.422], [-4.632, -2.676, 10.413], [-6.175, 0.003, 10.42], [1.543, -8.024, 10.427], [-0.003, -5.35, 10.418], [-1.544, -2.674, 10.414], [-3.084, 0.002, 10.418], [0.003, 0.001, 10.423], [-4.633, -6.253, 12.104], [-6.175, -3.569, 12.058], [-7.711, -0.888, 12.068], [-1.551, -6.238, 12.084], [-3.089, -3.561, 12.059], [-4.627, -0.893, 12.049], [-3.091, -8.905, 12.1], [1.543, -6.25, 12.077], [-0.001, -3.563, 12.063], [-1.542, -0.897, 12.06], [-0.0, -8.916, 12.074], [-6.167, -8.915, 12.109], [-3.094, -7.126, 12.107], [-4.636, -4.46, 12.067], [-6.174, -1.78, 12.058], [-0.001, -7.124, 12.075], [-1.546, -4.453, 12.06], [-3.086, -1.788, 12.064], [-1.544, -9.791, 12.073], [-6.17, -7.135, 12.101], [-7.72, -4.457, 12.05], [0.001, -1.789, 12.059], [1.549, -9.803, 12.084], [-4.628, -9.787, 12.108], [-4.63, -8.017, 13.711], [-6.199, -5.329, 13.597], [-7.704, -2.684, 13.593], [-1.52, -8.008, 13.623], [-3.09, -5.296, 13.603], [-4.645, -2.667, 13.594], [-3.058, -10.71, 13.598], [1.516, -8.036, 13.63], [0.002, -5.327, 13.602], [-1.543, -2.676, 13.611], [-0.006, -10.713, 13.599], [3.085, -10.749, 13.604], [-6.662, -9.371, 15.726], [-8.666, -19.894, 15.748], [-5.838, -13.095, 15.868], [-10.708, -11.457, 15.74], [-4.721, -15.296, 15.74], [-9.596, -13.665, 15.854], [-3.664, -17.548, 15.743], [-8.765, -17.382, 15.718], [-7.903, -11.71, 15.884], [-13.745, -10.903, 15.913], [-7.533, -15.044, 15.883], [-12.341, -13.382, 15.968], [-6.217, -17.417, 15.964], [-10.934, -15.86, 15.92], [-6.12, -20.024, 15.969], [-10.796, -18.73, 16.393], [-8.488, -10.67, 18.252], [-10.401, -20.212, 18.365], [-7.674, -13.383, 18.081], [-12.725, -12.026, 18.232], [-6.883, -16.082, 18.248], [-11.894, -14.727, 18.231], [-6.148, -18.724, 18.302], [-11.174, -17.248, 18.359], [-6.017, -11.395, 18.198], [-10.969, -10.05, 18.154], [-5.13, -14.044, 18.206], [-10.19, -12.699, 18.201], [-4.39, -16.693, 18.146], [-9.331, -15.357, 18.206], [-3.626, -19.354, 18.246], [-8.636, -18.077, 18.234], [-5.88, -9.901, 20.492], [-7.809, -19.256, 20.492], [-5.108, -12.574, 20.492], [-10.124, -11.237, 20.492], [-4.337, -15.246, 20.492], [-9.352, -13.91, 20.492], [-3.565, -17.919, 20.492], [-8.58, -16.583, 20.492], [-7.616, -11.905, 20.492], [-12.631, -10.569, 20.492], [-6.844, -14.578, 20.492], [-11.86, -13.242, 20.492], [-6.073, -17.251, 20.492], [-11.088, -15.914, 20.492], [-5.301, -19.924, 20.492], [-10.316, -18.587, 20.492], [-7.55, -10.426, 22.708], [-9.478, -19.781, 22.708], [-6.778, -13.099, 22.708], [-11.793, -11.763, 22.708], [-6.006, -15.772, 22.708], [-11.022, -14.436, 22.708], [-5.235, -18.445, 22.708], [-10.25, -17.108, 22.708], [-5.042, -11.095, 22.708], [-10.057, -9.758, 22.708], [-4.27, -13.768, 22.708], [-9.286, -12.431, 22.708], [-3.499, -16.44, 22.708], [-8.514, -15.104, 22.708], [-2.727, -19.113, 22.708], [-7.742, -17.777, 22.708]]}, "work_of_adhesion_is_capped": "The calculated work to part is larger than the metal's own work of cohesion, so the work of adhesion is the latter. The work to part is the interface's, and a margin of under about 0.1 J/m² doesn't settle which would break first.", "run_times": ["search of a film's placings with PET-MAD (172 atoms): 138 s on 16 vCPUs (AMD EPYC).", "r²SCAN+rVV10 relaxation of a slab, 5 runs (64 to 172 atoms): 75 to 1,813 s each on 16 vCPUs (AMD EPYC, Intel Xeon)."]}